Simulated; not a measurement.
{"title": "HCl breaking the last Si–N back bond of (*N)SiCl₃, with H₂O as the proton's relay, on β-Si₃N₄(0001) with 6.0 Cl and 6.0 NH per nm² (after 2 HCl)", "sort": "cleavage of the last back bond", "process": "chemical etching, by neutral molecules or atoms in a vacuum, with no ions, light or solvent", "equation": "(*N)SiCl₃ + HCl(g) + H₂O(g) → *NH + H₂O(g) + SiCl₄(g)", "notation": "A star marks an atom that is bound to the rest of the solid, a dot a dangling bond, and (g) one molecule or atom in the gas.", "surface": "β-Si₃N₄(0001) with 6.0 Cl and 6.0 NH per nm². The surface had already been through (*N)₂(*NH)SiCl + HCl(g) → (*N)₂SiCl₂···*NH₂. Then came (*N)₂SiCl₂ + HCl(g) → (*N)SiCl₃ + *NH. Each earlier step gave the lowest such product that a search found, whatever its barrier.", "molecules": ["HCl, hydrogen chloride", "H₂O, water"], "series": [{"series": "A molecule breaks one of a surface atom's bonds (the etchant: HCl; the surface: β-Si₃N₄(0001) with 6.0 Cl and 6.0 NH per nm²; the site: 1; the bond: to *N (a back bond); the atom's end groups: Cl₃; the atom's bonds to the solid: 1; the earlier steps: 2 × HCl)", "what_changes": "the proton's relay", "here": "H₂O"}, {"series": "A molecule breaks one of a surface atom's bonds (the etchant: HCl; the proton's relay: H₂O; the atom's end groups: Cl₃; the atom's bonds to the solid: 1; the earlier steps: 2 × HCl; the kind of bond: one to the solid)", "what_changes": "the surface and its site", "here": "β-Si₃N₄(0001) with 6.0 Cl and 6.0 NH per nm²; site 1; (*N)SiCl₃; bond to *N (a back bond)"}, {"series": "A molecule breaks one of a surface atom's bonds (the etchant: HCl; the proton's relay: H₂O; the surface: β-Si₃N₄(0001) with 6.0 Cl and 6.0 NH per nm²; the site: 1; the atom's end groups at first: Cl; the kind of bond: one to the solid; the earlier steps' gas: HCl)", "what_changes": "the number of earlier steps on that atom, and where an atom has unlike bonds the one that breaks", "here": "2, (*N)SiCl₃, bond to *N (a back bond)"}, {"series": "A molecule breaks one of a surface atom's bonds (the etchant: HX; the proton's relay: H₂O; the surface: β-Si₃N₄(0001) with 6.0 X and 6.0 NH per nm²; the site: 1; the bond: to *N (a back bond); the atom's end groups: X₃; the atom's bonds to the solid: 1; the earlier steps: 2 × HX)", "what_changes": "the halogen X", "here": "Cl"}], "method": {"slab": "The slab was cut from the bulk crystal, with five atomic planes. Its lowest layers are held at the bulk's places, and their cut bonds are capped with H. Its top was annealed with the learned potential PET-MAD-S 1.6, and r²SCAN+rVV10 then chose among several forms. For this record DFT relaxed all but the 60 held atoms of the slab's 145 (Si₄₅N₆₀H₂₉Cl₁₁), in a periodic cell of 13.16 by 13.16 Å at 120° (1.50 nm²) that is 27.5 Å high. The cell's sides and the held atoms' places were set beforehand, with our DFT code, another plane-wave PAW code.", "dft": "Plane-wave PAW DFT in VASP 6.6.1, with a cutoff of 500 eV, the Γ point alone, Gaussian smearing of 0.01 eV and a dipole correction. Each gas is one molecule in a box, at the same cutoff. The PAW datasets are VASP's Cl_h, H_GW, N_GW_new, O_GW_new and Si, whose projectors are applied in real space on slabs. Structures were converged on r²SCAN+rVV10's own forces, to 0.03 eV/Å unless a doubt says otherwise, by our optimiser, in which a learned potential only chooses the next point. Each energy is then a single point from a fresh start, with its total moment held at a whole number. Where a closed shell on a slab had orbitals that polarise easily, or a narrow gap, a start with opposed moments was tried too, and a triplet if that won, if the gap was narrow or, in r²SCAN+rVV10, if one atom had filled and empty levels close together. A molecule with a small gap was tried at other total moments. Other methods began from r²SCAN+rVV10's moments, and on a slab kept an open shell's total. The lowest state is given, and that search can miss a lower one. The values in HSE06-D3(BJ), rev-vdW-DF2 and RPBE are such single points on r²SCAN+rVV10's structures, and not those methods' own minima or saddles. RPBE has no dispersion term, so can put a state that dispersion binds, as it does a large adsorbed molecule, far too high. Short launches in RPBE start each run, seed its spins, and print the charges of r²SCAN+rVV10's orbitals, which they then hold still. Their energies and forces, of which VASP can warn, aren't used. HSE06's exact exchange is on VASP's coarser grid (PRECFOCK = Fast), which by an estimate puts about 1% of such cases off by 0.02 to 0.05 eV, or over 10% of a small value.", "search": "Paths were searched with the potential PET-MAD (PET-MAD-S 1.6, learned from r²SCAN without spin), with D3(BJ) added. From 1 choice of reacting atoms it relaxed 157 poses with the bonds half made, tried to climb from 7 of them to saddles, and drove the bonds from 16 other starts, and found 15 paths, repeats included. 5 of the lowest paths were then tried in DFT. The record gives one that runs downhill from the gas if there is one, and otherwise the lowest, preferring those without side reactions. Each saddle has a negative curvature in DFT, and was followed down on both sides. A lower path, or another reaction altogether, may exist. Any barrier between the gas and the path's start wasn't searched for in DFT. Beside those counts, a second search from 25 new starts, with another learned potential, offered DFT two further paths. The path that is given came from it. The lowest product was also sought by a second search, from new starts. Adsorbed forms were then sought again, by 347 relaxations on PET-MAD, this time also keeping those in which a proton passes to a base. Some began on the nearby NH₂ groups, which was only tried for hydrogen halides. DFT relaxed none of the new forms.", "clusters": "A value “on a cluster” is the slab's in HSE06-D3(BJ), plus the named method's less HSE06-D3(BJ)'s on H9Cl4NOSi3, which is cut from each structure around the reacting atoms, with H on its 6 cut bonds. A gas is its own cluster. Those runs are PySCF's, all-electron and scalar-relativistic (X2C), with density fitting and no counterpoise correction. The functionals are in x2c-TZVPPall with added diffuse functions, and the VV10 and rVV10 terms are evaluated on densities that were converged without them. CCSD(T) is on restricted Hartree–Fock orbitals in x2c-TZVPPall, with a frozen core, and without the empty natural orbitals that MP2 and HSE06 hardly fill. MP2 adds those orbitals and the step to x2c-QZVPPall with diffuse functions, without extrapolating. Whatever the cluster leaves out, such as most of a molecule's binding by dispersion, stays the hybrid's. As a test of the cut, the change from r²SCAN+rVV10 to HSE06-D3(BJ) in the barrier differs by 0.05 eV between cluster and slab, or 4% of that value. In six steps of deposition, ωB97M-V's values on a cluster lay a mean 0.07 eV (6%) from its values on the whole slab in our DFT code, mostly binding more, and 0.19 eV (25%) for one adsorption.", "zero_point_terms": "They are harmonic, from the vibrations of 12 atoms at and around the reacting bonds, with all the others held. DFT's are from central differences of 0.03 Å, which soften the turning of an X–H, so that a free H₂'s or HF's reads up to about 200i cm⁻¹. "}, "known_errors": ["Where 17 saddles from the same search were set against experiments, mostly for small molecules on silicon and metals, r²SCAN+rVV10's energy from the gas was off by 0.38 eV on average (70% of their mean size), and too low in 16. Against seven measured activation energies of eliminations from silanes, halodisilanes and germanes in the gas, r²SCAN+rVV10 with zero-point terms was off by 0.18 eV on average (8%), and missed our mark on the changes between like reactions (0.28 eV off, or about 100% of their mean size). On those molecules ωB97M-V (7%) and CCSD(T) (5%) met our marks. The highest step of one atom's removal didn't predict the measured activation energies of eight whole etches of Si and SiO₂, and missed our mark. Three of those, all by halogens or their atoms, had a stage for which no path to a stable product was found, and the other five were off by 0.8 eV on average (about 80%). These checks, and any counts of repeated searches, are from calculations in our DFT code, another code. The quickest 26 of 28 steps that were searched afresh in both codes had the same sort of outcome, though in one a search found only a part of the path. Their r²SCAN+rVV10 barriers and other energies differed by a mean 0.018 eV (under 2%), and by at most 0.05 eV but for two reaction energies (0.13 and 0.28 eV), whose searches probably found different products. The other 2 weren't compared.", "In a random 44 steps with a whole barrier, a harder search from another seed moved that by a mean 0.04 eV (3%), and lowered no highest saddle by over 0.05 eV, but in two it found only a barrier 0.3 or 0.5 eV (5 or 48%) higher. Of eight with a partial or stray path, it lowered one by 1.05 eV (75% of those barriers' mean). Of 11 with no barrier, it gave a saddle in one. ", "Energies are electronic ones, extrapolated to no smearing, with no zero-point, thermal or entropy terms and no spin–orbit coupling. They hold for this slab and coverage, and the slab's size wasn't varied for this case.", "A lower adsorbed form may still lie nearby. ", "A surface that earlier steps prepared may not be in its lowest form. "], "doubts": ["Some of these results are doubtful; see the notes after them."], "reacting_bonds": {"mechanism_searched": "The reacting Si atom gains Cl, and the N atom from which it parts gains H. The proton goes by way of H₂O, which takes it and gives up one of its own.", "site_and_mechanism": "by a relay", "bonds_to_form": ["Si85–Cl146", "O148–H147", "N94–H149"], "bonds_to_break": ["Cl146–H147", "O148–H149", "Si85–N94"]}, "outcome": "Two saddles were found on the path.", "values": [{"quantity": "barrier", "definition": "The energy of saddle 1 less that of the path's start. It's the path's largest rise from a minimum to a later saddle.", "eV": {"r²SCAN+rVV10": 1.45, "CCSD(T) on a cluster": 1.81, "HSE06-D3(BJ)": 1.56, "rev-vdW-DF2": 1.38, "RPBE": 2.04, "ωB97M-V on a cluster": 1.72}, "agreement": "The slab's 3 methods with dispersion span 0.18 eV, or 12% of r²SCAN+rVV10's value.", "zero_point_term_to_add_eV": {"r²SCAN+rVV10": -0.06}}, {"quantity": "saddle's energy from the gas", "definition": "The energy of saddle 1 less that of the reactants apart. It's negative where the saddle lies below the gas's level.", "eV": {"r²SCAN+rVV10": 0.77, "CCSD(T) on a cluster": 1.25, "HSE06-D3(BJ)": 0.94, "rev-vdW-DF2": 0.77, "RPBE": 2.07, "ωB97M-V on a cluster": 1.13}, "agreement": "The slab's 3 methods with dispersion agree on the sign, and span 0.17 eV, or 22% of r²SCAN+rVV10's value. RPBE, without dispersion, has the same sign as r²SCAN+rVV10.", "zero_point_term_to_add_eV": {"r²SCAN+rVV10": 0.08}}, {"quantity": "reverse barrier", "definition": "The energy of saddle 1 less that of the path's end. It's the largest such rise on the way back from the path's end.", "eV": {"r²SCAN+rVV10": 2.74, "CCSD(T) on a cluster": 2.97, "HSE06-D3(BJ)": 2.77, "rev-vdW-DF2": 2.58, "RPBE": 3.97, "ωB97M-V on a cluster": 2.9}, "agreement": "The slab's 3 methods with dispersion span 0.19 eV, or 7% of r²SCAN+rVV10's value.", "zero_point_term_to_add_eV": {"r²SCAN+rVV10": -0.16}}, {"quantity": "largest rise", "definition": "Each method's own largest rise from one state to a later one, between the reactants and the products, among the states that it calculated. In r²SCAN+rVV10 it's from the path's start to saddle 1.", "eV": {"r²SCAN+rVV10": 1.45, "CCSD(T) on a cluster": 1.81, "HSE06-D3(BJ)": 1.56, "rev-vdW-DF2": 1.38, "RPBE": 2.07, "ωB97M-V on a cluster": 1.72}, "agreement": "The slab's 3 methods with dispersion span 0.18 eV, or 12% of r²SCAN+rVV10's value.", "zero_point_term_to_add_eV": {"r²SCAN+rVV10": -0.06}}, {"quantity": "adsorption energy", "definition": "The energy of the path's start less that of the reactants apart. It's negative where the gas binds, before it reacts. Only places near the reacting sites were searched.", "eV": {"r²SCAN+rVV10": -0.68, "CCSD(T) on a cluster": -0.56, "HSE06-D3(BJ)": -0.63, "rev-vdW-DF2": -0.61, "RPBE": 0.03, "ωB97M-V on a cluster": -0.59}, "agreement": "The slab's 3 methods with dispersion agree on the sign, and span 0.07 eV, or 10% of r²SCAN+rVV10's value.", "zero_point_term_to_add_eV": {"r²SCAN+rVV10": 0.14}}, {"quantity": "reaction energy", "definition": "The energy of the products apart less that of the reactants apart. It's negative where the step releases energy. The surface after was relaxed from this path's end, and may not be in its lowest form.", "eV": {"r²SCAN+rVV10": -1.07, "CCSD(T) on a cluster": -0.87, "HSE06-D3(BJ)": -0.91, "rev-vdW-DF2": -0.97, "RPBE": -1.97, "ωB97M-V on a cluster": -0.9}, "agreement": "The slab's 3 methods with dispersion agree on the sign, and span 0.16 eV, or 15% of r²SCAN+rVV10's value. RPBE, without dispersion, has the same sign as r²SCAN+rVV10.", "zero_point_term_to_add_eV": {"r²SCAN+rVV10": 0.14}}, {"quantity": "reaction energy before anything leaves", "definition": "The energy of the path's end less that of the reactants apart.", "eV": {"r²SCAN+rVV10": -1.97, "CCSD(T) on a cluster": -1.72, "HSE06-D3(BJ)": -1.83, "rev-vdW-DF2": -1.81, "RPBE": -1.9, "ωB97M-V on a cluster": -1.77}, "agreement": "The slab's 3 methods with dispersion agree on the sign, and span 0.16 eV, or 8% of r²SCAN+rVV10's value. RPBE, without dispersion, has the same sign as r²SCAN+rVV10.", "zero_point_term_to_add_eV": {"r²SCAN+rVV10": 0.25}}, {"quantity": "desorption energy of what leaves", "definition": "The energy of the products apart less that of the path's end. It includes the surface's relaxation afterwards, and no barrier to it was searched for.", "eV": {"r²SCAN+rVV10": 0.9, "CCSD(T) on a cluster": 0.85, "HSE06-D3(BJ)": 0.91, "rev-vdW-DF2": 0.84, "RPBE": -0.08, "ωB97M-V on a cluster": 0.87}, "agreement": "The slab's 3 methods with dispersion agree on the sign, and span 0.07 eV, or 8% of r²SCAN+rVV10's value. RPBE, without dispersion, has the opposite sign to r²SCAN+rVV10.", "zero_point_term_to_add_eV": {"r²SCAN+rVV10": -0.11}}], "rate_constants": {"about": "log₁₀ of rates in s⁻¹ over one saddle at one site, by harmonic transition-state theory. Each takes its method's energies, and r²SCAN+rVV10's quantum vibrations of the atoms that the zero-point terms cover, with those under 50 cm⁻¹ raised to that. The spread is that of the methods with dispersion. It isn't the whole error, since tunnelling, other paths, anharmonic motion and the other atoms' entropy are left out. None is given where a barrier is too low for the theory, or from a molecule that the method binds by under 3kT. They haven't been checked against measurements, and aren't rates of growth or etching.", "tables": [{"of": "From the path's start over saddle 1. The molecule can desorb instead, so this doesn't rank gases by how readily they react.", "rates": [{"celsius": 25, "log10_per_second": {"r²SCAN+rVV10": -12.2, "CCSD(T) on a cluster": -18.4, "HSE06-D3(BJ)": -14.2, "rev-vdW-DF2": -11.1, "RPBE": null, "ωB97M-V on a cluster": -16.9}, "spread_in_decades": 7.3}, {"celsius": 250, "log10_per_second": {"r²SCAN+rVV10": -2.4, "CCSD(T) on a cluster": -6.0, "HSE06-D3(BJ)": -3.6, "rev-vdW-DF2": -1.8, "RPBE": null, "ωB97M-V on a cluster": -5.1}, "spread_in_decades": 4.2}, {"celsius": 600, "log10_per_second": {"r²SCAN+rVV10": 2.7, "CCSD(T) on a cluster": 0.6, "HSE06-D3(BJ)": 2.0, "rev-vdW-DF2": 3.1, "RPBE": null, "ωB97M-V on a cluster": 1.1}, "spread_in_decades": 2.5}]}, {"of": "Backwards from the path's end over saddle 1. The molecule can desorb instead, so this doesn't rank gases by how readily they react.", "rates": [{"celsius": 25, "log10_per_second": {"r²SCAN+rVV10": -32.8, "CCSD(T) on a cluster": -36.8, "HSE06-D3(BJ)": -33.3, "rev-vdW-DF2": -30.0, "RPBE": null, "ωB97M-V on a cluster": -35.5}, "spread_in_decades": 6.8}, {"celsius": 250, "log10_per_second": {"r²SCAN+rVV10": -14.3, "CCSD(T) on a cluster": -16.5, "HSE06-D3(BJ)": -14.6, "rev-vdW-DF2": -12.7, "RPBE": null, "ωB97M-V on a cluster": -15.8}, "spread_in_decades": 3.8}, {"celsius": 600, "log10_per_second": {"r²SCAN+rVV10": -4.4, "CCSD(T) on a cluster": -5.8, "HSE06-D3(BJ)": -4.6, "rev-vdW-DF2": -3.5, "RPBE": null, "ωB97M-V on a cluster": -5.4}, "spread_in_decades": 2.3}]}]}, "notes": ["A separate search over sites and conformers found no product of this equation alone that lies more than 0.05 eV below this path's."], "states": {"about": "All of these are r²SCAN+rVV10's, unless a key names another method. An atom's number is its place in the cell, and a bonded neighbour is any atom within about 1.3 times the sum of the covalent radii, which at a saddle can be a mere contact. Energies count from the surface before the step, with any arriving gas far away. An imaginary wavenumber is from DFT's curvature along a direction that the optimiser's model gave, so its size is roughly a lower limit. Stiff vibrations are the harmonic ones above 1300 cm⁻¹, of the atoms around the reacting bonds alone. A slab's gap and edges are those of the whole thin slab at its k-points, surface states and underside included, so they aren't the material's own. Where a molecule has no bound empty level, its LUMO is a state of its box. The dipole is the whole cell's, and is positive where its positive end is on top. Bader's charges are from VASP's smooth valence density, in basins that critic2 found, and in tests lay up to 0.23 e from those of our DFT code (about 6% of Si's, and 10% of H's). ", "in_order": [{"state": "the surface before the step", "is": "a minimum", "lengths_Å": {"Si85–N94": 1.75}, "bonded_neighbours_Å": {"Si85": "N94 1.75, Cl133 2.04, Cl142 2.04, Cl144 2.07", "N94": "Si85 1.75, Si91 1.77, Si88 1.79"}, "bader_charges_e": {"Si85": 2.92, "N94": -2.26}, "gap_eV": {"r²SCAN+rVV10": 4.61, "HSE06-D3(BJ)": 5.01}, "band_edges_from_the_vacuum_eV": {"r²SCAN+rVV10": {"highest_filled": -6.51, "lowest_empty": -1.9}, "HSE06-D3(BJ)": {"highest_filled": -7.13, "lowest_empty": -2.12}}, "dipole_e_Å": -1.13}, {"state": "the first arriving gas", "is": "a molecule of HCl", "lengths_Å": {"Cl146–H147": 1.28}, "stiff_vibrations_per_cm": [2979], "bonded_neighbours_Å": {"Cl146": "H147 1.28", "H147": "Cl146 1.28"}, "bader_charges_e": {"Cl146": -0.3, "H147": 0.3}, "homo_lumo_gap_eV": {"r²SCAN+rVV10": 7.79, "HSE06-D3(BJ)": 8.3}}, {"state": "the second arriving gas", "is": "a molecule of H₂O", "lengths_Å": {"O148–H149": 0.96}, "stiff_vibrations_per_cm": [1629, 3778, 3882], "bonded_neighbours_Å": {"O148": "H149 0.96, H150 0.96", "H149": "O148 0.96"}, "bader_charges_e": {"O148": -1.25, "H149": 0.62}, "homo_lumo_gap_eV": {"r²SCAN+rVV10": 7.19, "HSE06-D3(BJ)": 7.95}}, {"state": "the path's start", "is": "a minimum", "energy_eV": -0.68, "lengths_Å": {"Si85–Cl146": 5.51, "O148–H147": 1.78, "N94–H149": 4.6, "Cl146–H147": 1.31, "O148–H149": 0.97, "Si85–N94": 1.74}, "stiff_vibrations_per_cm": [1604, 2524, 3691, 3780], "bonded_neighbours_Å": {"Si85": "N94 1.74, Cl133 2.04, Cl144 2.06, Cl142 2.06", "N94": "Si85 1.74, Si91 1.78, Si88 1.78", "Cl146": "H147 1.31", "H147": "Cl146 1.31", "O148": "H150 0.97, H149 0.97", "H149": "O148 0.97"}, "bader_charges_e": {"Si85": 2.92, "N94": -2.27, "Cl146": -0.43, "H147": 0.4, "O148": -1.29, "H149": 0.65, "sum over the atoms from the gas": -0.02}, "gap_eV": {"r²SCAN+rVV10": 4.62, "HSE06-D3(BJ)": 5.0}, "dipole_e_Å": -1.26}, {"state": "saddle 1", "is": "a saddle", "energy_eV": 0.77, "lengths_Å": {"Si85–Cl146": 4.45, "O148–H147": 1.09, "N94–H149": 1.32, "Cl146–H147": 1.68, "O148–H149": 1.23, "Si85–N94": 1.84}, "angles_deg": {"H147–Cl146–Si85": 39, "N94–Si85–Cl146": 79, "Cl146–H147–O148": 176, "H149–O148–H147": 117, "O148–H149–N94": 170, "Si85–N94–H149": 88}, "imaginary_wavenumber_per_cm": 1035, "stiff_vibrations_per_cm": [1406, 1516, 1647, 1940, 3680], "bonded_neighbours_Å": {"Si85": "N94 1.84, Cl144 2.02, Cl133 2.02, Cl142 2.07", "N94": "H149 1.32, Si85 1.84, Si91 1.88, Si88 1.88", "Cl146": "H147 1.68", "H147": "O148 1.09, Cl146 1.68", "O148": "H150 0.97, H147 1.09, H149 1.23", "H149": "O148 1.23, N94 1.32"}, "bader_charges_e": {"Si85": 2.9, "N94": -2.13, "Cl146": -0.69, "H147": 0.61, "O148": -1.28, "H149": 0.58}, "gap_eV": {"r²SCAN+rVV10": 4.22, "HSE06-D3(BJ)": 5.01}, "dipole_e_Å": -1.16}, {"state": "intermediate 1", "is": "a minimum", "energy_eV": 0.49, "lengths_Å": {"Si85–Cl146": 4.45, "O148–H147": 1.01, "N94–H149": 1.04, "Cl146–H147": 1.88, "O148–H149": 1.96, "Si85–N94": 1.9}}, {"state": "saddle 2", "is": "a saddle", "energy_eV": 0.76, "lengths_Å": {"Si85–Cl146": 2.94, "O148–H147": 0.98, "N94–H149": 1.03, "Cl146–H147": 1.98, "O148–H149": 3.33, "Si85–N94": 1.98}, "angles_deg": {"H147–Cl146–Si85": 95, "N94–Si85–Cl146": 80, "Cl146–H147–O148": 165, "H149–O148–H147": 60, "O148–H149–N94": 150, "Si85–N94–H149": 101}, "stiff_vibrations_per_cm": [1603, 3287, 3389, 3818], "bonded_neighbours_Å": {"Si85": "N94 1.98, Cl142 2.04, Cl144 2.05, Cl133 2.06", "N94": "H149 1.03, Si88 1.89, Si91 1.92, Si85 1.98", "Cl146": "none", "H147": "O148 0.98", "O148": "H150 0.96, H147 0.98", "H149": "N94 1.03"}, "bader_charges_e": {"Si85": 2.82, "N94": -2.0, "Cl146": -0.71, "H147": 0.66, "O148": -1.31, "H149": 0.5}, "gap_eV": {"r²SCAN+rVV10": 3.26, "HSE06-D3(BJ)": 4.16}, "dipole_e_Å": -1.23}, {"state": "the path's end", "is": "a minimum", "energy_eV": -1.97, "lengths_Å": {"Si85–Cl146": 2.02, "O148–H147": 0.96, "N94–H149": 1.02, "Cl146–H147": 3.07, "O148–H149": 2.04, "Si85–N94": 5.02}, "stiff_vibrations_per_cm": [1601, 3438, 3545, 3772], "bonded_neighbours_Å": {"Si85": "Cl133 2.01, Cl144 2.02, Cl146 2.02, Cl142 2.04", "N94": "H149 1.02, Si91 1.69, Si88 1.70", "Cl146": "Si85 2.02", "H147": "O148 0.96", "O148": "H147 0.96, H150 0.97", "H149": "N94 1.02"}, "bader_charges_e": {"Si85": 2.9, "N94": -2.03, "Cl146": -0.72, "H147": 0.65, "O148": -1.32, "H149": 0.51}, "gap_eV": {"r²SCAN+rVV10": 4.53, "HSE06-D3(BJ)": 5.0}, "dipole_e_Å": -0.79}, {"state": "the surface after the step", "is": "a minimum", "lengths_Å": {"N94–H149": 1.01}, "stiff_vibrations_per_cm": [3557], "bonded_neighbours_Å": {"N94": "H149 1.01, Si91 1.70, Si88 1.70", "H149": "N94 1.01"}, "bader_charges_e": {"N94": -1.97, "H149": 0.45}, "gap_eV": {"r²SCAN+rVV10": 4.62, "HSE06-D3(BJ)": 5.0}, "band_edges_from_the_vacuum_eV": {"r²SCAN+rVV10": {"highest_filled": -6.28, "lowest_empty": -1.66}, "HSE06-D3(BJ)": {"highest_filled": -6.9, "lowest_empty": -1.9}}, "dipole_e_Å": -0.94}, {"state": "the first leaving gas", "is": "a molecule of H₂O", "lengths_Å": {"O148–H147": 0.96}, "stiff_vibrations_per_cm": [1637, 3783, 3887], "bonded_neighbours_Å": {"H147": "O148 0.96", "O148": "H147 0.96, H150 0.96"}, "bader_charges_e": {"H147": 0.62, "O148": -1.24}, "homo_lumo_gap_eV": {"r²SCAN+rVV10": 7.2, "HSE06-D3(BJ)": 7.96}}, {"state": "the second leaving gas", "is": "a molecule of SiCl₄", "lengths_Å": {"Si85–Cl146": 2.02}, "bonded_neighbours_Å": {"Si85": "Cl133 2.02, Cl146 2.02, Cl142 2.02, Cl144 2.02", "Cl146": "Si85 2.02"}, "bader_charges_e": {"Si85": 2.9, "Cl146": -0.73}, "homo_lumo_gap_eV": {"r²SCAN+rVV10": 7.12, "HSE06-D3(BJ)": 7.91}}]}, "structures": {"about": "Positions in Å of the reacting groups and the atoms that hold them, with the vacuum along +z. The minima and saddles are r²SCAN+rVV10's. The slab is periodic in its plane, so two bonded atoms may be printed a cell apart.", "the path's start": "Si85 2.21 3.50 15.42; Si88 3.98 4.03 13.10; Si91 1.17 5.17 13.09; N94 2.32 3.99 13.74; Cl133 2.40 4.98 16.80; Cl142 0.54 2.43 15.96; Cl144 3.65 2.12 15.92; Cl146 5.04 -0.70 17.58; H147 3.86 -0.71 17.01; O148 2.33 -0.61 16.10; H149 1.84 0.20 16.30; H150 1.70 -1.34 16.18", "saddle 1": "Si85 2.31 4.17 15.79; Si88 4.02 4.03 13.15; Si91 1.14 5.21 13.10; N94 2.32 4.02 13.96; Cl133 2.55 6.04 16.52; Cl142 0.56 3.36 16.56; Cl144 3.64 2.97 16.72; Cl146 3.97 0.08 15.30; H147 2.67 1.02 14.82; O148 1.82 1.58 14.44; H149 2.01 2.75 14.11; H150 1.15 1.56 15.14", "saddle 2": "Si85 2.50 3.92 15.85; Si88 4.03 4.02 13.06; Si91 1.12 5.29 13.13; N94 2.33 4.00 13.88; Cl133 2.47 5.93 16.32; Cl142 0.74 3.08 16.47; Cl144 3.85 3.31 17.26; Cl146 3.14 1.12 15.18; H147 1.25 0.53 15.04; O148 0.35 0.33 14.73; H149 1.90 3.08 13.68; H150 -0.23 0.47 15.48", "the path's end": "Si85 2.32 3.31 18.24; Si88 3.94 4.00 13.04; Si91 1.16 5.14 13.02; N94 2.26 3.87 13.25; Cl133 2.39 5.27 17.79; Cl142 0.61 2.50 17.48; Cl144 2.31 3.07 20.25; Cl146 3.90 2.35 17.44; H147 1.71 1.27 15.59; O148 2.08 1.25 14.70; H149 1.97 3.08 13.81; H150 1.79 0.41 14.29"}, "notes_on_the_results": {"doubts": ["The layer is crowded, with a Cl of the reacting atom 3.24 Å from another atom's, and the energies include that strain or its relief.", "The crystal's own narrow channels run straight through the slab, to its held back. Its lowest empty level lies at its back."]}, "run_times": ["search for the lowest product with the learned potential PET-MAD and D3(BJ), 5 runs (143 to 150 atoms): 307 to 847 s each on 16 vCPUs (AMD EPYC, Intel Xeon).", "relaxations with the learned potential PET-MAD and D3(BJ) (145 atoms): 517 s on 8 vCPUs (AMD EPYC).", "search for the step's paths with the learned potential PET-MAD and D3(BJ) (150 atoms): 8,157 s on 16 vCPUs (AMD EPYC).", "starts for a second search with the learned potential PET-MAD and D3(BJ) (150 atoms): 321 s on 8 vCPUs (Intel Xeon).", "searches for saddles and their ends with a learned potential, and not DFT (150 atoms): 57 s on one shared H100.", "single points on a second search's paths with the learned potential PET-MAD and D3(BJ) (150 atoms): 174 s on 4 vCPUs (AMD EPYC).", "first guesses at the step's saddles with the learned potential PET-MAD and D3(BJ) (147 atoms): 362 s on 16 vCPUs (AMD EPYC).", "relaxations with a learned potential, and not DFT (142 atoms): 13 s on one shared H100.", "checks of the proposed structures with the learned potential PET-MAD and D3(BJ) (147 atoms): 40 s on 8 vCPUs (Intel Xeon).", "search for adsorbed complexes with the learned potential PET-MAD and D3(BJ), 3 runs (150 atoms): 565 to 1,043 s each on 16 vCPUs (AMD EPYC, Intel Xeon).", "single points of a molecule or a capped cluster in HSE06-D3(BJ), ωB97M-V, r²SCAN+rVV10, in a triple-zeta basis, in PySCF, 10 runs (2 to 18 atoms): 6 to 219 s each on 8 vCPUs (AMD EPYC, Intel Xeon).", "CCSD(T) of a molecule or a capped cluster in a triple-zeta basis, with MP2 in a quadruple-zeta one, in PySCF, 5 runs (13 to 18 atoms): 399 to 1,351 s each on 16 vCPUs (AMD EPYC, Intel Xeon).", "CCSD(T) of a molecule or a capped cluster in a triple-zeta basis, with MP2 in a quadruple-zeta one, in PySCF, 5 runs (2 to 10 atoms): 6 to 44 s each on 8 vCPUs (AMD EPYC, Intel Xeon)."]}